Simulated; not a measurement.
{"formula": "C18H12Br2S4", "space_group": "P2_1/c", "property": "band gap", "method": {"name": "HSE06, without phonons or spin–orbit coupling, but for the values that name the coupling", "program": "dft", "known_error": ""}, "notes": ["HSE06's band edges were sought on its k-mesh, at points where the ground state's bands lie at or near their edges, and where its own levels pointed to a narrower gap. So a place that symmetry doesn't fix is usually taken from those bands, and is only rough.", "Coordinates of k are in the reciprocal axes of the conventional cell."], "structure": {"cell": {"a": 7.017, "b": 10.275, "c": 13.036, "beta": 107.88}, "sites": [["C", "4e", 0.0381, 0.0548, 0.4785], ["C", "4e", 0.0614, 0.2401, 0.3803], ["C", "4e", 0.0632, 0.6432, 0.099], ["C", "4e", 0.2603, 0.2278, 0.4415], ["C", "4e", 0.2654, 0.5905, 0.5294], ["C", "4e", 0.3083, 0.7415, 0.3832], ["C", "4e", 0.3618, 0.544, 0.6299], ["C", "4e", 0.3848, 0.6773, 0.4909], ["C", "4e", 0.4263, 0.194, 0.936], ["H", "4e", 0.0083, 0.1807, 0.8239], ["H", "4e", 0.1134, 0.5655, 0.4835], ["H", "4e", 0.1771, 0.6894, 0.3335], ["H", "4e", 0.2235, 0.6391, 0.138], ["H", "4e", 0.2639, 0.6575, 0.8903], ["H", "4e", 0.4207, 0.743, 0.3407], ["S", "4e", 0.2905, 0.0931, 0.5253], ["S", "4e", 0.3994, 0.1035, 0.8196], ["Br", "4e", 0.2588, 0.0675, 0.2136]], "relaxed_in": "r²SCAN+rVV10", "starting_structure": "a measured one from the Crystallography Open Database"}, "values": {"band_gap_eV": 2.24, "gap_type": "indirect", "valence_top_at": "Γ", "conduction_bottom_at": "zone-boundary point k = (0.5, 0, 0)", "least_direct_gap_eV": 2.48, "least_direct_gap_at": "near k = (0.33, 0.22, 0)", "band_gap_with_spin_orbit_eV": 2.24}, "ground_state": {"method": "r²SCAN+rVV10", "program": "dft", "energy_above_hull_meV_per_atom": 194, "band_gap_eV": 1.72, "magnetic_order": "none"}, "notes_on_the_results": {"notes": ["Spin–orbit coupling doesn't change the gap in r²SCAN on this structure, and so is taken not to change HSE06's.", "The remaining notes are on the crystal's structure and ground state.", "Its volume ends 5% smaller than in the measured structure from which it began. The calculation leaves out thermal and zero-point expansion."]}, "run_times": {"this_property": ["HSE06 single point with band energies (72 atoms, 12 k-points, bands at 7 k-points): 55 s on 32 vCPUs (Intel Xeon).", "r²SCAN single point, 2 runs (72 atoms): 6 s (16 k-points) and 39 s (54 k-points) on 16 vCPUs.", "r²SCAN single point with band energies, 2 runs (72 atoms, 16 k-points): 14 s (bands at 31 k-points) and 50 s (bands at 59 k-points) on 16 vCPUs.", "r²SCAN+SOC single point with band energies (72 atoms, 16 k-points, with a search for the band edges over many further k-points): 29 s on 16 vCPUs (AMD EPYC).", "Together these used 66 vCPU-minutes.", "Of these, the runs added for a study of the band edges with spin–orbit coupling (methods run: r²SCAN, r²SCAN+SOC) used 37 vCPU-minutes.", "A calculation may also rest on runs that weren't added for it."]}}